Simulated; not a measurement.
{"formula": "IrSn2", "space_group": "Cmce", "property": "optical response and colour of a metal", "method": {"name": "r²SCAN", "program": "dft", "known_error": "In our tests on 21 metals, its reflectance near 633 nm missed the measured one by 4 percentage points in the median, but by 19 to 28 in copper, TiN and AuAl₂, and in an earlier test by 38 in VN."}, "notes": ["The spectrum is that of independent particles, without local fields or spin–orbit coupling. The free electrons' damping isn't calculated, but taken as 0.1 eV. The transitions between bands are smeared by 0.1 eV, and their lifetimes, which would smooth peaks and dips, are left out.", "A reflectance is a flat surface's at normal incidence, and the colour is that of its mirror reflection in daylight. They and ε are means over polarisations. The film is free-standing and has that mean ε, and the sunlight is AM1.5G. The sphere is far smaller than the wavelength, and a value for a range is a mean over photon energy. The dip is the lowest clear local minimum from 390 to 750 nm, and its place is only rough.", "The lowest plasmon is taken as the first energy at which ε₁ rises through zero with an ε₂ under 2, or under 5 if that zero is sharp. The strongest peak of energy loss can lie far higher. Over 8 eV ε₁ often grazes zero, so the plasmon can be many eV wide, and another zero could have counted. Its energy hasn't been tested against measurement."], "structure": {"cell": {"a": 12.232, "b": 6.357, "c": 6.36}, "sites": [["Ir", "8d", 0.1194, 0, 0], ["Sn", "8e", 0.25, 0.2456, 0.25], ["Sn", "8f", 0, 0.1597, 0.6596]], "relaxed_in": "r²SCAN", "starting_structure": "a guess, made by putting other elements into another crystal's structure, and relaxing or resizing it with learned potentials"}, "values": {"unscreened_plasma_energy_of_free_electrons_eV": 4.04, "least_unscreened_plasma_energy_over_polarisations_eV": 2.03, "polarisation_of_plasmon_and_onset": "along c", "lowest_plasmon_eV": 16.52, "interband_onset_eV": null, "reflectance_percent": {"450 nm": 45, "550 nm": 40, "633 nm": 41, "650 nm": 42}, "permittivity_at_633_nm": {"ε1": 4.6, "ε2": 13}, "dip_in_reflectance": {"wavelength_nm": 580, "reflectance_percent": 40}, "interband_ε2": {"0.5 eV": 49, "0.75 eV": 35, "1 eV": 23, "1.25 eV": 18, "1.5 eV": 17, "2 eV": 12, "3 eV": 18, "5 eV": 15}, "colour_CIELAB": {"L*": 70, "a*": 1, "b*": -5, "C*": 5}, "sunlight_absorbed_by_an_opaque_piece_percent": 47, "daylight_through_a_10_nm_film_percent": 32, "width_of_hyperbolic_range_eV": 0.0, "absorption_of_a_small_sphere_in_water_um2_per_um3": {"400 to 700 nm": 12, "700 to 1350 nm": 7.0}, "mean_interband_ε2_from_800_to_2500_nm": 27}, "ground_state": {"method": "r²SCAN", "program": "dft", "energy_above_hull_meV_per_atom": 26, "magnetic_order": "none"}, "notes_on_the_results": {"notes": ["The free electrons' plasma energy is 4.04 eV (2.0 along a, 4.7 along b and 4.8 along c). The plasmon is given for light polarised along c, where the crystal conducts best. That polarisation's ε₁ first rises through zero at 1.82 eV, but with an ε₂ of 11 that is too damped to count as a plasmon. The lowest zero that is sharp, or has little loss, is the plasmon at 16.52 eV.", "Up to 8 eV, the mean ε₂ of the transitions between bands has a local peak of 18 at 3.1 eV. For light polarised along c, the ε₂ of the transitions between bands is already over 1 at 0.3 eV, the lowest energy that is looked at, so no onset is given. A clear window, in which it stays under 1 just above the plasmon, is looked for only where the plasmon lies under 5 eV.", "At 633 nm, depending on the polarisation, it reflects 47% along a, 37% along b and 39% along c, a contrast of 9 points by the unrounded values.", "Between 0.5 and 5 eV, a small sphere of it in water absorbs with its most prominent peak at 1.84 eV, where its cross-section for each volume is 13 μm² per μm³ and ε is 1.0 + 10i for the polarisation that absorbs most. By 5 eV that cross-section has risen further, to 34. The sphere's plasmon needs ε₁ near −3.5 and a small ε₂.", "From 0.31 eV to 1.81 eV, ε₁ is negative for one polarisation and positive for another, and that is the widest of several such stretches. But to count as hyperbolic it has to be larger in size than ε₂ in both, and no such range is 0.05 eV wide. Within that stretch it comes nearest at 1.23 eV, where ε is 16 + 22i along a, −13 + 18i along b and −13 + 18i along c.", "The remaining notes are on the crystal's structure and ground state.", "The crystal lies 26 meV per atom above another structure of this formula, a measured one (COD 9009019) in space group Fm-3m."]}, "run_times": {"this_property": ["r²SCAN single point with independent-particle optics (12 atoms, 300 k-points, 182 bands, k·p interpolation between the k-points): 5.8 min on 4 vCPUs (Intel Xeon)."]}}